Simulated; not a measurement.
{"formula": "HfTeS4", "space_group": "C2/m", "property": "Bader charges", "method": {"name": "r²SCAN+rVV10, with Bader's analysis of the density", "program": "our DFT code", "known_error": "In our tests on over 100 crystals, our DFT code's and VASP's mean charges of an element differed by 0.01 e in the median, and by about 0.3 e at most, in perchlorates, where our DFT code's match a calculation with all the electrons."}, "notes": ["Sites are numbered by element in the order of the structure's list, and are given only where an element's atoms differ by 0.05 e or more.", "A Bader charge is not an oxidation state: in a salt it's usually smaller, and in an alloy it also counts how the atoms share the space.", "Our own script averages the atoms' charges, and gives any maximum of the density on a bond between two like atoms of a non-metal or metalloid to those atoms.", "The values leave out spin–orbit coupling.", "The remaining notes are on the crystal's structure and ground state.", "Without spin–orbit coupling, a narrow gap in r²SCAN+rVV10 of a compound of Sb, Te, Hg or Tl can be too wide as well as too narrow."], "structure": {"cell": {"a": 13.364, "b": 3.699, "c": 6.54, "beta": 118.66}, "sites": [["Hf", "2a", 0, 0, 0], ["Te", "2d", 0, 0.5, 0.5], ["S", "4i", 0.1262, 0, 0.8047], ["S", "4i", 0.3786, 0, 0.7204]], "relaxed_in": "r²SCAN+rVV10", "starting_structure": "a calculated one from the Alexandria database"}, "values": {"mean_charges_e": {"Hf": 2.23, "Te": 1.31, "S": -0.88}, "charges_of_unlike_sites_e": {"S1": -0.8, "S2": -0.97}, "mean_basin_volumes_Å3": {"Hf": 12.4, "Te": 18.9, "S": 27.6}}, "ground_state": {"method": "r²SCAN+rVV10", "program": "our DFT code", "energy_above_hull_meV_per_atom": 72, "magnetic_order": "none"}, "run_times": {"this_property": ["Our DFT code, r²SCAN+rVV10 single point with Bader charges (6 atoms, 288 k-points): 19 s on 4 vCPUs (AMD EPYC)."]}}